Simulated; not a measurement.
{"formula": "AgInSnSe4", "space_group": "Imma", "property": "Mössbauer parameters", "of": {"nucleus": "119Sn"}, "method": {"name": "r²SCAN+rVV10", "program": "dft", "known_error": "In our tests its isomer shifts missed 27 measured ones by 0.12 mm/s on average, and its splittings were typically a quarter off, and too large for tin(II)."}, "notes": ["The parameters are for atoms at rest. Velocities are for the γ ray of 23.87 keV. The splitting has the sign of eQVzz, for the excited level's tabulated quadrupole moment Q of −132 mb (Stone, IAEA, INDC(NDS)-0833, 2021).", "The isomer shift is against CaSnO₃ or SnO₂, from the density at the nucleus by a straight line that is fitted to the measured shifts of 27 sites. How well it ranks similar crystals hasn't been tested.", "Spin–orbit coupling is left out, which can move the gradients at and beside In and Sn. In our tests it moved some heavy elements' by next to nothing, and Bi's in Bi₂Se₃ by over half.", "The remaining notes are on the crystal's structure and ground state.", "r²SCAN+rVV10 puts Cu's and Ag's filled d levels too high, so such a compound's gap is typically 0.6 to 1.1 eV too narrow, and can close."], "values": {"sites": {"Sn": {"isomer_shift_mm_per_s": 1.48, "quadrupole_splitting_mm_per_s": 0.3, "Vzz_1e21_V_per_m2": -3.53, "asymmetry": 0.42, "Vzz_axis": "towards a neighbouring Se"}}}, "structure": {"cell": {"a": 7.981, "b": 8.007, "c": 11.278}, "sites": [["Ag", "4e", 0, 0.25, 0.6331], ["In", "4c", 0.25, 0.25, 0.25], ["Sn", "4a", 0, 0, 0], ["Se", "8h", 0, 0.0168, 0.2386], ["Se", "8i", 0.2349, 0.25, 0.004]], "relaxed_in": "r²SCAN+rVV10", "starting_structure": "a calculated one from the Alexandria database"}, "ground_state": {"method": "r²SCAN+rVV10", "program": "dft", "energy_above_hull_meV_per_atom": 0, "magnetic_order": "none"}, "notes_on_the_results": {"notes": ["By Löwdin's projections, Sn's valence shell holds 1.28 s and 2.03 p electrons, of which the p orbital along the axis of Vzz holds 0.68 electrons, and the two across it 0.67 each on average. These counts move charge from anions to cations, so they compare only between sites with like neighbours, and to about 0.03 electron. In our tests an imbalance of under 0.2 electron followed the gradient poorly. In a few test crystals an s electron was worth about +3.6 mm/s of shift, and a p electron −0.4."]}, "run_times": {"this_property": ["r²SCAN+rVV10 single point with electric field gradients (14 atoms, 5×5×5 k-mesh): 24 s on 4 vCPUs (AMD EPYC).", "r²SCAN+rVV10 single point (14 atoms, 5×5×5 k-mesh): 39 s on 4 vCPUs (AMD EPYC).", "Together these used 4.2 vCPU-minutes."]}}